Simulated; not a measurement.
{"formula": "GaSb", "space_group": "P6_3mc", "property": "point defect", "of": {"defect": "Sn on Sb's site"}, "method": {"name": "r²SCAN+rVV10 supercell at one k-point, searched from several starting structures in PBEsol, corrected for its size, and set against HSE06's band edges", "program": "VASP 6.6.1, with our DFT code for the band edges and the permittivity, and pydefect 0.10.1 for the correction", "known_error": "Twenty-four acceptors' levels were 0.26 eV from measured ones on average, and mostly too deep; formation energies were 0.5 eV off for Schottky and Frenkel pairs, nearly all in halides, and a like calculation of neutral oxygen vacancies was 0.8 eV off."}, "notes": ["Only the nearest neighbours are listed, so longer bonds may be left out.", "The remaining notes are on the crystal's structure and ground state.", "The ground state's two gaps alone don't show whether spin–orbit coupling has inverted the bands.", "With spin–orbit coupling a gap in r²SCAN+rVV10 is usually too narrow, unless the bands are inverted, so it needn't be nearer the real one than the gap without."], "caution": "Some of these results are doubtful; see the notes after them.", "values": {"host_band_gap_eV": 0.74, "stable_charges": [0, -1], "transition_levels": [{"charges": "0/-1", "above_valence_band_eV": 0.02, "below_conduction_band_eV": 0.72, "kind": "shallow acceptor"}], "formation_energy_with_fermi_level_at_valence_band_top_eV": {"0": 0.36, "-1": 0.38}, "formation_energy_with_fermi_level_in_mid_gap_eV": 0.01, "growth_for_these_energies": {"favours_the_defect": "most", "chemical_potentials_from_elements_at_0_K_eV": {"Sn": 0.0, "Sb": -0.39}, "in_equilibrium_with": ["elemental Ga", "elemental Sn"]}}, "structure": {"cell": {"a": 4.301, "c": 7.094}, "sites": [["Ga", "2b", "1/3", "2/3", 0], ["Sb", "2b", "1/3", "2/3", 0.3737]], "relaxed_in": "r²SCAN+rVV10", "starting_structure": "a calculated one from the Materials Project"}, "ground_state": {"method": "r²SCAN+rVV10", "program": "our DFT code", "energy_above_hull_meV_per_atom": 12, "magnetic_order": "none"}, "notes_on_the_results": {"notes": ["Charges from +1 to −1 were calculated, in a supercell of 48 atoms whose images lie 11.2 Å apart. There, at one mean-value k-point, away from Γ, VASP relaxed eight defect structures with PBEsol, and then, with r²SCAN+rVV10, the best at each charge that the defect held. A relaxation stops, often at its first step in the second functional, once it is predicted to gain under 4 meV more in the first or 8 meV in the second, and that gain is counted. One that runs out of steps may have up to 50 meV left. The size correction (after Kumagai and Oba) uses a static permittivity of 14.8 to 15.3 by axis. Across a direct gap of only 0.45 eV that permittivity may be too large, and so the correction too small.", "Aligned by the mean electrostatic potential, HSE06's valence-band top lies 0.13 eV below r²SCAN+rVV10's, and its conduction-band bottom 0.20 eV above r²SCAN+rVV10's, whose gap is 0.41 eV with the supercell's settings. These values leave out spin–orbit coupling, which narrows the ground state's gap by 0.23 eV. Unless it is said below, a deep level stays put while those edges move, so its depth changes by that edge's shift.", "The level (0/−1) is shallow: no deeper state of its hole was found by a search that began in PBEsol, and a hydrogen-like model with a calculated band mass of 0.36 free-electron masses binds it by roughly 0.022 eV.", "At a charge of −1, it has 4 Ga at 2.59 Å, where Sb had 4 Ga at 2.64 Å.", "With the Fermi level less than 0.36 eV below the conduction-band bottom its energy is below zero, so it would form until it had pushed the Fermi level back.", "The remaining notes are on the crystal's structure and ground state.", "The crystal lies 12 meV per atom above another structure of this formula, one from the Materials Project in space group F-43m.", "In r²SCAN+rVV10, a gap as narrow as this crystal's is often half the real one, or less."]}, "run_times": {"this_property": ["Our DFT code, r²SCAN single point, 2 runs (4 atoms): 6 s (108 k-points) and 9 s (486 k-points) on 4 vCPUs.", "Our DFT code, r²SCAN single point with band energies, 2 runs (4 atoms, 245 k-points): 7 s (bands at 15 k-points) and 12 s (bands at 112 k-points) on 4 vCPUs (Intel Xeon).", "Our DFT code, HSE06 single point with band energies (4 atoms, 196 k-points, bands at 2 k-points): 27 s on 16 vCPUs (AMD EPYC).", "Our DFT code, r²SCAN single point with band energies (4 atoms, 196 k-points, bands at 4 k-points): 6 s on 4 vCPUs (AMD EPYC).", "Our DFT code, r²SCAN DFPT Γ-point phonons, permittivity and Born charges with their ground state (4 atoms, 486 k-points, 1,568-point k-mesh for the density and further k-points of its own for the field's response): 68 s on 16 vCPUs (AMD EPYC).", "pydefect, finite-size charge corrections, 7 runs: 2 s each on 4 vCPUs (AMD EPYC), summing to 14 s.", "Its runs, timed or not, include those on the perfect crystal, and any on an element, but not those behind its hull of competing phases."]}}